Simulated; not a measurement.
{"formula": "TiVCP", "space_group": "P-6m2", "property": "relaxed structure and formation energy", "method": {"name": "r²SCAN", "program": "dft", "known_error": "On compounds other than oxides and halides in our tests, it missed measured formation enthalpies by 0.06 eV per atom and volumes by 1.6% on average. Its competing phases and elements may have used any of our builds. Put on one zero, their energies agreed within 0.13 meV per atom in nine of ten, but about one magnetic run in fifty ended in another state."}, "notes": ["A learned potential took the relaxation's first steps, and DFT finished it. No distortion of lower symmetry was looked for, except any that an order of spins or orbitals brings, so the crystal may be unstable against one.", "The hull is built from a list of measured and predicted phases of these elements, in the same method. Most of those were relaxed by a learned potential and then loosely by DFT, which in a few left the potential's cell as it was.", "In our tests the cohesive energies of 22 transition metals missed by 0.4 eV per atom on average, and a compound carries its elements' errors in proportion.", "The states at the Fermi level are averaged over about 0.1 eV.", "A label such as P1 counts that element's sites, in the structure's order.", "The formation energy is relative to ω-Ti (lower in r²SCAN than its usual form), bcc V, graphite and black P (measured enthalpies usually start from red P or else from white P, which lies higher)."], "structure": {"cell": {"a": 3.124, "c": 11.11}, "sites": [["Ti", "2g", 0, 0, 0.3455], ["V", "2h", "1/3", "2/3", 0.1445], ["C", "2i", "2/3", "1/3", 0.2419], ["P", "1a", 0, 0, 0], ["P", "1d", "1/3", "2/3", 0.5]], "relaxed_in": "r²SCAN", "before_relaxation": {"source": "a calculated one from the Open Quantum Materials Database", "space_group": "P-6m2", "cell": {"a": 3.121, "c": 11.166}, "sites": [["Ti", "2g", 0, 0, 0.3454], ["V", "2h", "1/3", "2/3", 0.1449], ["C", "2i", "2/3", "1/3", 0.2413], ["P", "1a", 0, 0, 0], ["P", "1d", "1/3", "2/3", 0.5]]}}, "values": {"formation_energy_eV_per_atom": -0.969, "energy_above_hull_meV_per_atom": 0, "cohesive_energy_eV_per_atom": 6.06, "band_gap_eV": 0.0, "states_at_fermi_level_per_eV_per_atom": 0.33, "unenhanced_sommerfeld_coefficient_mJ_per_K2_per_mol_of_atoms": 0.77, "density_g_per_cm3": 5.01, "volume_Å3_per_atom": 11.74, "magnetic_order": "none", "dimensions_of_bonding": 3, "is_polar": false, "nearest_neighbours_Å": {"V–C": 2.1, "Ti–C": 2.14, "V–P": 2.41, "Ti–P": 2.49}, "neighbours": {"Ti": "3 C at 2.14 Å, 3 P at 2.49 Å, 3 V at 2.87 Å and 7 Ti (6 at 3.12 and 1 at 3.43 Å) [TiC₃P₃ octahedron, angles 78 to 94°]", "V": "3 C at 2.10 Å, 3 P at 2.41 Å, 3 Ti at 2.87 Å and 7 V (6 at 3.12 and 1 at 3.21 Å) [VC₃P₃ octahedron, angles 81 to 96°]", "C": "3 V at 2.10 Å and 3 Ti at 2.14 Å", "P1": "6 V at 2.41 Å", "P2": "6 Ti at 2.49 Å"}, "lowest_mixture_of_other_formulas": [{"formula": "V2CP", "space_group": "P6_3/mmc", "share_of_atoms": 0.5, "formation_energy_eV_per_atom": -0.783, "structure_is_from": "the Materials Project"}, {"formula": "TiC", "space_group": "Fm-3m", "share_of_atoms": 0.25, "formation_energy_eV_per_atom": -0.98, "structure_is_from": "the Materials Project"}, {"formula": "TiP", "space_group": "P6_3/mmc", "share_of_atoms": 0.25, "formation_energy_eV_per_atom": -1.314, "structure_is_from": "the Materials Project"}], "energy_above_that_mixture_meV_per_atom": -3}, "notes_on_the_results": {"notes": ["Through its 3 C and 3 P, Ti shares a face with 1 Ti, edges with 6 Ti and 3 V, and corners with 6 Ti (Ti–P–Ti 138°) and 3 V. Through its 3 C and 3 P, V shares a face with 1 V, edges with 3 Ti and 6 V, and corners with 3 Ti and 6 V (V–P–V 136°).", "Another structure of this formula, one from our own calculations in space group P-3m1, lies 3 meV per atom below the crystal, which counts as a tie, and has nearly the same volume.", "No lower state came from starting with parallel or opposed spins."]}, "run_times": {"relaxation_and_ground_state": ["The learned potential PET-OMat, first guess at the structure, which DFT may not use (8 atoms): 9 s on 4 vCPUs (AMD EPYC).", "r²SCAN single point, 9 runs: from 11 s (8 atoms, 484 k-points, light settings) to 25 s (8 atoms, 484 k-points, spin-polarised, light settings) on 4 vCPUs, summing to 2.7 min.", "r²SCAN single point, 2 runs (16 atoms, 288 k-points, spin-polarised, light settings): 13 to 18 s each on 16 vCPUs (AMD EPYC).", "r²SCAN relaxation (8 atoms, 576 k-points, 5 steps): 14 s on 4 vCPUs (AMD EPYC).", "r²SCAN single point with band energies (8 atoms, 676 k-points, bands at 204 k-points): 16 s on 4 vCPUs (AMD EPYC).", "Together these used 22 vCPU-minutes."]}}